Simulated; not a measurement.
{"formula": "PuPb2", "space_group": "I4_1/amd", "property": "relaxed structure and formation energy", "method": {"name": "r²SCAN", "program": "dft", "known_error": "On compounds of Pa to Cm in our tests, with or without rVV10, it missed over 50 measured formation enthalpies by 0.07 to 0.08 eV per atom and 147 volumes by 2.2% on average."}, "notes": ["A learned potential took the relaxation's first steps, and DFT finished it. No distortion of lower symmetry was looked for, except any that an order of spins or orbitals brings, so the crystal may be unstable against one.", "The values with spin–orbit coupling rest on a further run, with no atom moved and the spins started along c. All the others leave it out. With Pa to Cm we haven't tested the coupling's effect on the formation energy, which can differ much between functionals.", "The hull is built from a list of measured and predicted phases of these elements, in the same method. Most of those were relaxed by a learned potential and then loosely by DFT, which in a few left the potential's cell as it was.", "In our tests the cohesive energies of Th to Cm missed by up to 1 eV per atom.", "Without spin–orbit coupling, which lowers free atoms of Tl, Pb, Bi and Po, the cohesive energy is too high.", "The density takes Pu's mass number as 244.", "The states at the Fermi level are averaged over about 0.1 eV.", "A label such as Pb1 counts that element's sites, in the structure's order.", "The formation energy is relative to distorted δ-Pu (not its usual form, antiferromagnetic in r²SCAN, unlike the real metal) and fcc Pb.", "A partly filled 5f shell has several states in r²SCAN, and a calculation can end in one that is up to 0.1 eV per atom above the lowest, with another gap and another ranking of the magnetic orders. In our tests, r²SCAN's volumes for metals with moments on plutonium ran from 6% too small to 10% too large.", "The moments on plutonium are the spins alone, without the orbital moment, which opposes the spin and is usually as large or larger. The real moments on plutonium, and their order, may be quite different, and in many such metals they vanish. With five 5f electrons plutonium's real moment is about 1 μB at most, and with six it is zero, so a larger spin here doesn't mean a larger real moment.", "Plutonium has no stable isotope, so this crystal is radioactive.", "DFT can miss strong correlation in the 5f bands of plutonium, so the real states at the Fermi level may be quite different.", "r²SCAN can give a metal moments that are too large, or that the real one lacks, and can choose the wrong order."], "caution": "Some of these results are doubtful; see the notes after them.", "values": {"formation_energy_eV_per_atom": -0.376, "energy_above_hull_meV_per_atom": 19, "cohesive_energy_eV_per_atom": 3.33, "band_gap_eV": 0.0, "states_at_fermi_level_per_eV_per_atom": 1.01, "unenhanced_sommerfeld_coefficient_mJ_per_K2_per_mol_of_atoms": 2.37, "density_g_per_cm3": 12.6, "volume_Å3_per_atom": 28.93, "magnetic_order": "antiferromagnetic", "kind_of_order_is_decided_in_this_method": true, "net_moment_μB_per_formula_unit": 0.0, "formation_energy_with_spin_orbit_eV_per_atom": -0.376, "band_gap_with_spin_orbit_eV": 0.0, "states_at_fermi_level_with_spin_orbit_per_eV_per_atom": null, "dimensions_of_bonding": 3, "is_polar": false, "nearest_neighbours_Å": {"Pu–Pb": 3.3, "Pb–Pb": 3.33}, "neighbours": {"Pu": "10 Pb at 3.30 to 3.57 Å and 2 Pu at 3.82 Å", "Pb1": "4 Pu (2 at 3.30 and 2 at 3.37 Å) and 8 Pb (4 at 3.36, 2 at 3.54 and 2 at 3.62 Å) [cuboctahedron]", "Pb2": "6 Pb (2 at 3.33, 2 at 3.54 and 2 at 3.62 Å) and 6 Pu (4 at 3.38 and 2 at 3.57 Å)"}, "lowest_mixture_of_other_formulas": [{"formula": "PuPb3", "space_group": "Pm-3m", "share_of_atoms": 0.667, "formation_energy_eV_per_atom": -0.356}, {"formula": "PuPb", "space_group": "P4/mmm", "share_of_atoms": 0.333, "formation_energy_eV_per_atom": -0.472, "structure_is_by_analogy": true}], "energy_above_that_mixture_meV_per_atom": 19}, "structure": {"origin_choice": 2, "cell": {"a": 4.754, "c": 30.72}, "sites": [["Pu", "8e", 0, 0.25, 0.2987], ["Pb", "8e", 0, 0.25, 0.1235], ["Pb", "8e", 0, 0.25, 0.7879]], "relaxed_in": "r²SCAN", "before_relaxation": {"source": "a calculated one from the Materials Project", "space_group": "I4_1/amd", "origin_choice": 2, "cell": {"a": 4.806, "c": 29.987}, "sites": [["Pu", "8e", 0, 0.25, 0.2959], ["Pb", "8e", 0, 0.25, 0.1246], ["Pb", "8e", 0, 0.25, 0.7882]]}}, "notes_on_the_results": {"notes": ["Learned potentials relaxed some other structures of this formula and put them higher, and DFT didn't calculate them. The nearest is in space group P6/mmm, and is estimated to lie about 165 meV per atom higher.", "The relaxed crystal is itself among the listed phases, one from the Materials Project, and the Materials Project or the COD lists a sample in its space group.", "In its magnetic order, a distortion strains the crystal by up to 0.8% and shifts atoms by up to 0.03 Å, which is averaged out in the structure that is given.", "Its density of states at the Fermi level with spin–orbit coupling isn't given, since the runs for that may have filled the f orbitals differently from the ground state."]}, "run_times": {"relaxation_and_ground_state": ["r²SCAN single point, 4 runs (12 atoms, spin-polarised): from 44 s (25 k-points) to 2.4 min (128 k-points, light settings) on 4 vCPUs (AMD EPYC), summing to 6.0 min.", "r²SCAN single point, 10 runs (spin-polarised): from 26 s (12 atoms, 200 k-points, light settings) to 2.3 min (24 atoms, 100 k-points, light settings) on 16 vCPUs (AMD EPYC), summing to 13 min.", "r²SCAN single point (24 atoms, 144 k-points, spin-polarised): 12 min on 32 vCPUs (AMD EPYC).", "r²SCAN relaxation, 2 runs (spin-polarised): 2.9 min (12 atoms, 128 k-points, 5 steps) and 22 min (24 atoms, 144 k-points, 6 steps) on 16 vCPUs (AMD EPYC).", "r²SCAN relaxation (24 atoms, 60 k-points, spin-polarised, 5 steps): 30 min on 32 vCPUs (AMD EPYC).", "r²SCAN relaxation, with its SCF unconverged (24 atoms, 60 k-points, spin-polarised): 4.1 min on 16 vCPUs (AMD EPYC).", "r²SCAN single point with band energies, with its SCF unconverged, 2 runs (24 atoms, 144 k-points, bands at 132 k-points, spin-polarised): 11 to 25 min each on 16 vCPUs.", "r²SCAN single point with band energies (24 atoms, 144 k-points, bands at 132 k-points, spin-polarised): 19 min on 32 vCPUs (AMD EPYC).", "r²SCAN single point with density of states (24 atoms, 36 k-points, 288-point k-mesh for the density of states, spin-polarised): 10 min on 16 vCPUs (AMD EPYC).", "r²SCAN+SOC single point with density of states (24 atoms, 36 k-points, 288-point k-mesh for the density of states): 67 min on 16 vCPUs (AMD EPYC).", "Together these used 74 vCPU-hours."]}}